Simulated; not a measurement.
{"formula": "YPt2Zn", "space_group": "R-3m", "property": "electric field gradients and quadrupole couplings", "method": {"name": "r²SCAN", "program": "dft", "known_error": "These runs use's own PAW data, which differ from the ground state's."}, "notes": ["The gradients are for atoms at rest. Vzz is the tensor's principal value of largest size. A coupling is the size of eQVzz/h, for the isotope's tabulated quadrupole moment Q (Stone, IAEA, INDC(NDS)-0833, 2021).", "Spin–orbit coupling is left out, which can move the gradients at and beside Pt. In our tests it moved some heavy elements' by next to nothing, and Bi's in Bi₂Se₃ by over half.", "We haven't compared a gradient at Pt with measurement, so the known error doesn't cover it."], "caution": "Some of these results are doubtful; see the notes after them.", "values": {"sites": {"Y": {"Vzz_1e21_V_per_m2": -5.86, "asymmetry": 0.0}, "Pt": {"Vzz_1e21_V_per_m2": 17.3, "asymmetry": 0.0, "Vzz_axis": "along c"}, "Zn": {"Vzz_1e21_V_per_m2": 7.25, "asymmetry": 0.0, "isotope": "67Zn", "quadrupole_coupling_size_MHz": 21.4, "highest_NQR_line_MHz": 6.41}}}, "structure": {"cell": {"a": 4.363, "c": 13.732}, "sites": [["Y", "3a", 0, 0, 0], ["Pt", "6c", 0, 0, 0.2142], ["Zn", "3b", 0, 0, 0.5]], "relaxed_in": "r²SCAN", "starting_structure": "a calculated one from the Alexandria database"}, "ground_state": {"method": "r²SCAN", "program": "dft", "energy_above_hull_meV_per_atom": 79, "magnetic_order": "none"}, "notes_on_the_results": {"notes": ["By Löwdin's projections in the DFT code, Pt's d orbitals hold 9.22 electrons, and dxy + dx²−y² − (dxz + dyz)/2 − dz² is −0.05, with z along the axis of Vzz. These counts move charge from anions to cations, so they compare only between sites with like neighbours, and to about 0.03 electron. A positive imbalance makes Vzz more positive, but uneven p orbitals, which aren't counted, often outweigh it.", "The gradient at Pt is what is left of large parts that cancel.", "At Y and Zn, a coarser mesh of k-points may change the gradient by up to a quarter, or by 0.04 × 10²¹ V/m² where it is small."]}, "run_times": {"this_property": ["r²SCAN single point with electric field gradients (4 atoms, 16,000 k-points): 3.1 min on 4 vCPUs (Intel Xeon).", "r²SCAN single point with electric field gradients on a coarser k-mesh as a check (4 atoms, 5,400 k-points): 65 s on 4 vCPUs (Intel Xeon).", "r²SCAN single point (4 atoms, 2,700 k-points): 32 s on 4 vCPUs (Intel Xeon).", "Together these used 19 vCPU-minutes."]}}